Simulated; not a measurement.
{"material": "AuPb₂ on AlN(000-1)", "family": "contacts to nitride semiconductors", "design": {"semiconductor": "AlN", "face": "(000-1)", "contact": "AuPb2"}, "name": "AuPb₂ on AlN(000-1)", "semiconductor": "AlN", "semiconductor_face": "(000-1)", "contact": "AuPb2", "contact_structure": "relaxed from COD 9009123", "contact_space_group": "I4/mcm", "spin": "none, so any magnetic order is left out", "terminating_element": null, "segregated_element": null, "method": "Periodic cells of alternating semiconductor and contact, each with two interfaces and its own orientation of the contact, which takes the strain. The learned potential PET-MAD chose each cell's endings and arrangement. Our DFT code then relaxed all but the semiconductor's middle in r²SCAN (PAW, 480 eV). A barrier joins r²SCAN's Fermi level to the bulk's HSE06 band edges through the electrostatic potential in that middle, with spin–orbit coupling in the valence edge. It is the named face's, and the interface energy is the mean of that face's and the opposite one's. The interface energy is against the bulk semiconductor and the strained contact, whose strain energy is the learned potential's, at the chemical potentials given, which are in the middle of any range that is left free, and against the pure element for any added atoms. That with no reservoir has each cell at the potentials that favour it least, of those that the two crystals allow. A relaxation has settled once its forces are under 0.12 eV/Å and the next step promises under 0.03 eV, or once they are under 0.35 eV/Å and two steps have gained under 0.03 eV.", "check_against_measurements": {"summary": "This method failed its comparison with measurements on such contacts. Against published electron barriers of 13 contacts on GaN and AlN, it was 1.16 eV off (root mean square), though studies of n-type and p-type layers differ by more than that among themselves. Within one study, the difference between two contacts was 1.00 eV off, which is worse than the 0.42 eV of predicting none. AlGaN₂, BN, most compounds and interface energies are unchecked. That comparison came before the search was made to favour stoichiometric faces, and a rerun of most of its cases was still worse than predicting none. The calculated gaps of GaN and AlN are 3.15 and 5.61 eV, against a measured 3.43 (Liu et al., MRS Proceedings) and 6.02 (Physical Review B 82, 075208, 2010). So these values are this method's, and aren't known to be a real contact's.", "properties": {}}, "notes": ["with one cell, the barrier is that of the arrangement found, and another search could give a different one", "on this polar face the barrier is rough, as the potential's slope in the semiconductor's middle is followed in a straight line to the face", "every interface is clean and at 0 K; the search lets the outer 3 to 4 Å of each crystal mix, which for a reactive metal can take up most or all of the contact, as that may be only 11 Å thick", "the search is short and can miss the lowest arrangement, and the barriers have no image lowering or band bending", "the k-mesh is shifted to leave out the zone's centre, so states at a band's very edge aren't sampled; a negative barrier means that the Fermi level lies in the band, and its size is rough", "VASP supplied the band edges' small steps from the k-mesh to the true extrema, and the spin–orbit shift", "in choosing the cells, any more or less N than a stoichiometric face has was priced at whichever end of the semiconductor's range of chemical potentials favours it least", "the search could add or remove outer atoms, so the element that meets the contact needn't be the one that usually ends this face"], "electron_barrier_eV": 3.85, "hole_barrier_eV": 1.76, "hse06_band_gap_eV": 5.61, "interface_energy_J_per_m2": 2.04, "interface_energy_with_no_reservoir_J_per_m2": 2.08, "values_are": "means over the cells", "cells_without_a_result": 0, "barrier_standard_error_eV": 0.27, "barrier_standard_error_is": "from the 0.27 eV by which such a contact's cells usually scatter", "chemical_potentials_against_the_elements_eV": {"Al": -1.63, "N": -1.63, "Au": -0.12, "Pb": -0.06}, "cells": [{"contact_face": "(112)", "contact_strains_percent": [4.0, 2.9], "area_angstrom2": 66.8, "formula": "Al72Au12N72Pb19", "electron_barrier_eV": 3.85, "hole_barrier_eV": 1.76, "interface_energy_J_per_m2": 2.04, "rough_electron_barrier_at_the_opposite_face_eV": 2.03, "k_mesh": [4, 4, 1], "largest_force_eV_per_angstrom": 0.066, "relaxation_settled": true, "thickest_mixed_layer_angstrom": 0.0, "contact_atoms": 31, "contact_atoms_over_3.6_angstrom_from_the_semiconductors": 19, "structure_from_the_learned_potential": {"lattice_angstrom": [[6.212, 0.0, 0.0], [0.0, 10.759, 0.0], [-1.27, -4.259, 35.335]], "species": ["Pb", "Pb", "Au", "Au", "Pb", "Pb", "Pb", "Pb", "Au", "Au", "Au", "Au", "Al", "Al", "Al", "Al", "Al", "Al", "Al", "Al", "N", "N", "N", "N", "N", "N", "N", "N", "Al", "Al", "Al", "Al", "Al", "Al", "Al", "Al", "N", "N", "N", "N", "N", "N", "N", "N", "Al", "Al", "Al", "Al", "Al", "Al", "Al", "Al", "N", "N", "N", "N", "N", "N", "N", "N", "Al", "Al", "Al", "Al", "Al", "Al", "Al", "Al", "N", "N", "N", "N", "N", "N", "N", "N", "Al", "Al", "Al", "Al", "Al", "Al", "Al", "Al", "N", "N", "N", "N", "N", "N", "N", "N", "Al", "Al", "Al", "Al", "Al", "Al", "Al", "Al", "N", "N", "N", "N", "N", "N", "N", "N", "Al", "Al", "Al", "Al", "Al", "Al", "Al", "Al", "N", "N", "N", "N", "N", "N", "N", "N", "Al", "Al", "Al", "Al", "Al", "Al", "Al", "Al", "N", "N", "N", "N", "N", "N", "N", "N", "Al", "Al", "Al", "Al", "Al", "Al", "Al", "Al", "N", "N", "N", "N", "N", "N", "N", "N", "Pb", "Au", "Au", "Pb", "Pb", "Pb", "Pb", "Pb", "Au", "Au", "Pb", "Pb", "Au", "Au", "Pb", "Pb", "Pb", "Pb", "Pb"], "cartesian_positions_angstrom": [[2.576, 8.592, -15.01], [0.802, 0.816, -15.23], [3.907, 1.667, -15.384], [4.526, 6.58, -15.458], [2.811, 4.364, -14.87], [4.401, 10.425, -13.146], [5.416, 2.938, -13.104], [-0.063, 7.243, -13.165], [1.36, 4.811, -12.429], [1.379, 9.946, -12.428], [3.219, 7.101, -12.38], [2.281, 2.027, -12.71], [3.044, 0.007, -10.302], [1.586, 8.106, -10.289], [3.074, 5.444, -10.273], [1.587, 2.707, -10.298], [4.605, 8.007, -10.251], [0.032, 10.718, -10.255], [4.657, 2.689, -10.194], [0.07, 5.368, -10.196], [6.176, 8.918, -9.699], [4.654, 0.872, -9.745], [4.695, 6.221, -9.664], [6.227, 3.561, -9.665], [3.114, 8.995, -9.644], [3.123, 3.629, -9.692], [1.535, 0.924, -9.646], [1.557, 6.336, -9.599], [6.203, 8.952, -7.752], [4.654, 0.884, -7.769], [4.667, 6.262, -7.73], [6.221, 3.579, -7.73], [3.105, 8.976, -7.727], [3.104, 3.602, -7.746], [1.549, 0.906, -7.733], [1.559, 6.296, -7.699], [4.655, 8.06, -7.183], [4.655, 2.681, -7.209], [6.204, 10.753, -7.202], [0.008, 5.372, -7.171], [3.106, 0.009, -7.183], [1.562, 2.697, -7.177], [1.55, 8.089, -7.163], [3.111, 5.382, -7.168], [0.002, 5.377, -5.255], [1.552, 8.077, -5.253], [-0.004, -0.001, -5.271], [1.556, 2.69, -5.26], [3.11, 5.379, -5.254], [4.66, 8.068, -5.261], [3.108, 10.762, -5.264], [4.658, 2.686, -5.272], [4.662, 6.276, -4.688], [6.209, 8.969, -4.69], [4.659, 0.898, -4.695], [6.21, 3.581, -4.694], [1.554, 6.278, -4.691], [3.108, 8.969, -4.692], [1.55, 0.894, -4.696], [3.108, 3.584, -4.692], [4.659, 6.276, -2.781], [6.212, 8.966, -2.781], [4.659, 0.897, -2.781], [6.212, 3.586, -2.781], [1.553, 6.276, -2.781], [3.106, 8.966, -2.781], [1.553, 0.897, -2.781], [3.106, 3.586, -2.781], [0.0, 5.38, -2.193], [1.553, 8.069, -2.193], [0.0, 0.0, -2.193], [1.553, 2.69, -2.193], [3.106, 5.38, -2.193], [4.659, 8.069, -2.193], [3.106, 10.759, -2.193], [4.659, 2.69, -2.193], [0.0, 5.38, -0.294], [1.553, 8.069, -0.294], [0.0, 0.0, -0.294], [1.553, 2.69, -0.294], [3.106, 5.38, -0.294], [4.659, 8.069, -0.294], [3.106, 10.759, -0.294], [4.659, 2.69, -0.294], [4.659, 6.276, 0.294], [6.212, 8.966, 0.294], [4.659, 0.897, 0.294], [6.212, 3.586, 0.294], [1.553, 6.276, 0.294], [3.106, 8.966, 0.294], [1.553, 0.897, 0.294], [3.106, 3.586, 0.294], [4.659, 6.276, 2.193], [6.212, 8.966, 2.193], [4.659, 0.897, 2.193], [6.212, 3.586, 2.193], [1.553, 6.276, 2.193], [3.106, 8.966, 2.193], [1.553, 0.897, 2.193], [3.106, 3.586, 2.193], [0.0, 5.38, 2.781], [1.553, 8.069, 2.781], [0.0, 0.0, 2.781], [1.553, 2.69, 2.781], [3.106, 5.38, 2.781], [4.659, 8.069, 2.781], [3.106, 10.759, 2.781], [4.659, 2.69, 2.781], [-0.0, 5.384, 4.68], [1.55, 8.071, 4.687], [0.002, -0.002, 4.68], [1.554, 2.686, 4.681], [3.106, 5.382, 4.681], [4.661, 8.07, 4.687], [3.106, 10.758, 4.69], [4.658, 2.686, 4.682], [4.657, 6.278, 5.274], [6.21, 8.97, 5.288], [4.665, 0.89, 5.271], [6.212, 3.59, 5.247], [1.553, 6.279, 5.274], [3.105, 8.96, 5.274], [1.548, 0.892, 5.272], [3.105, 3.588, 5.258], [0.002, 3.595, 7.137], [3.107, 3.588, 7.156], [3.105, 8.958, 7.174], [4.674, 0.888, 7.179], [1.554, 6.274, 7.179], [1.541, 0.89, 7.179], [4.656, 6.275, 7.181], [6.21, 8.984, 7.203], [4.669, 2.695, 7.707], [1.546, 2.695, 7.711], [3.107, 10.752, 7.724], [6.212, 5.378, 7.756], [1.548, 8.067, 7.774], [4.659, 8.068, 7.777], [3.104, 5.372, 7.774], [0.003, 0.008, 7.834], [4.68, 2.696, 9.592], [1.545, 2.694, 9.598], [3.11, 10.759, 9.608], [6.212, 5.374, 9.655], [1.545, 8.061, 9.676], [4.66, 8.066, 9.682], [3.103, 5.331, 9.688], [0.008, 0.061, 9.818], [0.004, 3.582, 10.183], [3.113, 3.526, 10.202], [3.1, 8.97, 10.205], [4.602, 0.942, 10.236], [6.212, 8.973, 10.267], [1.624, 0.942, 10.252], [1.556, 6.259, 10.242], [4.652, 6.259, 10.232], [3.144, 1.902, 11.975], [6.331, 3.481, 12.341], [6.088, 8.868, 12.412], [2.99, 9.103, 12.486], [1.53, 6.15, 12.555], [4.657, 6.137, 12.541], [0.197, 0.758, 13.998], [3.414, 4.049, 15.069], [6.743, 3.541, 14.958], [5.565, 8.724, 14.98], [3.287, -0.246, 15.47], [5.931, 6.172, 16.13], [4.287, 8.35, 17.503], [4.856, 1.886, 16.43], [1.62, 2.017, 17.328], [1.197, 9.12, 17.474], [2.508, 5.981, 17.82], [5.015, 4.05, 18.343], [4.838, 0.121, 18.91]]}, "structure_relaxed_in_r2scan": {"lattice_angstrom": [[6.212, 0.0, 0.0], [0.0, 10.759, 0.0], [-1.37, -4.026, 35.193]], "species": ["Pb", "Pb", "Au", "Au", "Pb", "Pb", "Pb", "Pb", "Au", "Au", "Au", "Au", "Al", "Al", "Al", "Al", "Al", "Al", "Al", "Al", "N", "N", "N", "N", "N", "N", "N", "N", "Al", "Al", "Al", "Al", "Al", "Al", "Al", "Al", "N", "N", "N", "N", "N", "N", "N", "N", "Al", "Al", "Al", "Al", "Al", "Al", "Al", "Al", "N", "N", "N", "N", "N", "N", "N", "N", "Al", "Al", "Al", "Al", "Al", "Al", "Al", "Al", "N", "N", "N", "N", "N", "N", "N", "N", "Al", "Al", "Al", "Al", "Al", "Al", "Al", "Al", "N", "N", "N", "N", "N", "N", "N", "N", "Al", "Al", "Al", "Al", "Al", "Al", "Al", "Al", "N", "N", "N", "N", "N", "N", "N", "N", "Al", "Al", "Al", "Al", "Al", "Al", "Al", "Al", "N", "N", "N", "N", "N", "N", "N", "N", "Al", "Al", "Al", "Al", "Al", "Al", "Al", "Al", "N", "N", "N", "N", "N", "N", "N", "N", "Al", "Al", "Al", "Al", "Al", "Al", "Al", "Al", "N", "N", "N", "N", "N", "N", "N", "N", "Pb", "Au", "Au", "Pb", "Pb", "Pb", "Pb", "Pb", "Au", "Au", "Pb", "Pb", "Au", "Au", "Pb", "Pb", "Pb", "Pb", "Pb"], "cartesian_positions_angstrom": [[2.517, 8.276, -14.964], [0.671, 0.767, -15.498], [3.463, 1.979, -15.751], [4.611, 6.134, -14.628], [2.316, 4.408, -14.697], [4.059, 10.876, -13.706], [5.458, 3.167, -13.219], [-0.404, 8.373, -13.309], [0.631, 5.699, -12.652], [1.638, 10.073, -12.321], [3.144, 7.035, -12.289], [2.036, 2.16, -12.746], [3.056, -0.039, -10.244], [1.626, 8.055, -10.302], [3.112, 5.47, -10.232], [1.597, 2.664, -10.319], [4.61, 7.992, -10.232], [0.109, 10.681, -10.282], [4.686, 2.69, -10.315], [0.058, 5.379, -10.212], [6.204, 8.886, -9.697], [4.69, 0.853, -9.813], [4.714, 6.225, -9.606], [6.252, 3.563, -9.708], [3.136, 8.964, -9.593], [3.137, 3.625, -9.752], [1.571, 0.917, -9.598], [1.563, 6.288, -9.571], [6.219, 8.932, -7.768], [4.678, 0.874, -7.818], [4.686, 6.253, -7.712], [6.238, 3.572, -7.777], [3.12, 8.955, -7.71], [3.123, 3.589, -7.794], [1.568, 0.897, -7.724], [1.565, 6.274, -7.697], [4.674, 8.049, -7.152], [4.674, 2.669, -7.229], [6.216, 10.739, -7.201], [0.018, 5.349, -7.15], [3.134, 0.002, -7.177], [1.578, 2.696, -7.18], [1.56, 8.07, -7.145], [3.125, 5.361, -7.162], [0.009, 5.364, -5.252], [1.557, 8.07, -5.249], [0.002, -0.008, -5.278], [1.565, 2.69, -5.271], [3.117, 5.367, -5.258], [4.669, 8.062, -5.252], [3.121, 10.76, -5.267], [4.667, 2.679, -5.291], [4.668, 6.268, -4.683], [6.216, 8.966, -4.681], [4.67, 0.896, -4.693], [6.216, 3.572, -4.691], [1.562, 6.27, -4.686], [3.114, 8.966, -4.687], [1.558, 0.892, -4.702], [3.12, 3.576, -4.691], [4.659, 6.276, -2.781], [6.212, 8.966, -2.781], [4.659, 0.897, -2.781], [6.212, 3.586, -2.781], [1.553, 6.276, -2.781], [3.106, 8.966, -2.781], [1.553, 0.897, -2.781], [3.106, 3.586, -2.781], [0.0, 5.38, -2.193], [1.553, 8.069, -2.193], [0.0, 0.0, -2.193], [1.553, 2.69, -2.193], [3.106, 5.38, -2.193], [4.659, 8.069, -2.193], [3.106, 10.759, -2.193], [4.659, 2.69, -2.193], [0.0, 5.38, -0.294], [1.553, 8.069, -0.294], [0.0, 0.0, -0.294], [1.553, 2.69, -0.294], [3.106, 5.38, -0.294], [4.659, 8.069, -0.294], [3.106, 10.759, -0.294], [4.659, 2.69, -0.294], [4.659, 6.276, 0.294], [6.212, 8.966, 0.294], [4.659, 0.897, 0.294], [6.212, 3.586, 0.294], [1.553, 6.276, 0.294], [3.106, 8.966, 0.294], [1.553, 0.897, 0.294], [3.106, 3.586, 0.294], [4.659, 6.276, 2.193], [6.212, 8.966, 2.193], [4.659, 0.897, 2.193], [6.212, 3.586, 2.193], [1.553, 6.276, 2.193], [3.106, 8.966, 2.193], [1.553, 0.897, 2.193], [3.106, 3.586, 2.193], [0.0, 5.38, 2.781], [1.553, 8.069, 2.781], [0.0, 0.0, 2.781], [1.553, 2.69, 2.781], [3.106, 5.38, 2.781], [4.659, 8.069, 2.781], [3.106, 10.759, 2.781], [4.659, 2.69, 2.781], [0.003, 5.381, 4.684], [1.554, 8.065, 4.691], [0.004, -0.008, 4.684], [1.557, 2.683, 4.684], [3.11, 5.378, 4.685], [4.665, 8.065, 4.693], [3.109, 10.752, 4.692], [4.662, 2.683, 4.686], [4.662, 6.272, 5.275], [6.217, 8.965, 5.284], [4.667, 0.887, 5.263], [6.217, 3.589, 5.244], [1.557, 6.273, 5.272], [3.109, 8.955, 5.266], [1.552, 0.889, 5.265], [3.109, 3.585, 5.254], [0.01, 3.589, 7.138], [3.11, 3.58, 7.155], [3.111, 8.947, 7.17], [4.676, 0.879, 7.173], [1.562, 6.265, 7.181], [1.549, 0.882, 7.176], [4.662, 6.265, 7.188], [6.22, 8.973, 7.204], [4.675, 2.687, 7.694], [1.551, 2.685, 7.708], [3.112, 10.74, 7.717], [6.221, 5.37, 7.754], [1.559, 8.054, 7.768], [4.667, 8.06, 7.762], [3.109, 5.36, 7.77], [0.008, 0.002, 7.815], [4.688, 2.688, 9.574], [1.547, 2.679, 9.601], [3.112, 10.744, 9.606], [6.224, 5.369, 9.666], [1.557, 8.044, 9.678], [4.672, 8.06, 9.669], [3.108, 5.328, 9.698], [0.015, 0.04, 9.797], [0.005, 3.571, 10.171], [3.12, 3.513, 10.189], [3.114, 8.959, 10.206], [4.611, 0.931, 10.218], [6.226, 8.963, 10.227], [1.626, 0.926, 10.238], [1.565, 6.248, 10.256], [4.66, 6.256, 10.204], [3.198, 1.908, 11.951], [6.259, 3.506, 12.334], [6.158, 8.864, 12.4], [3.003, 9.061, 12.493], [1.532, 6.144, 12.625], [4.678, 6.24, 12.526], [0.324, 0.843, 13.857], [3.711, 4.137, 14.796], [6.994, 3.658, 14.921], [5.433, 8.863, 14.929], [3.263, 0.106, 15.261], [5.581, 6.329, 16.241], [3.872, 8.544, 17.232], [5.051, 1.968, 16.331], [1.607, 2.519, 17.456], [0.818, 10.001, 17.134], [2.235, 6.152, 17.715], [4.622, 3.948, 18.462], [4.324, 0.235, 18.769]]}}], "run_times": ["structure search with the learned potential PET-MAD (175 atoms): 510 s on 16 vCPUs (Intel Xeon).", "r²SCAN relaxation in our DFT code (175 atoms): 377 s on 16 vCPUs (Intel Xeon).", "r²SCAN single point in our DFT code (175 atoms): 850 s on 16 vCPUs (Intel Xeon)."]}